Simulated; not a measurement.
{"formula": "Ca2BiGaO6", "space_group": "P2_1/c", "property": "Bader charges", "method": {"name": "r²SCAN, with Bader's analysis of the density", "program": "our DFT code", "known_error": "In our tests on over 100 crystals, our DFT code's and VASP's mean charges of an element differed by 0.01 e in the median, and by about 0.3 e at most, in perchlorates, where our DFT code's match a calculation with all the electrons."}, "notes": ["A Bader charge is not an oxidation state: in a salt it's usually smaller, and in an alloy it also counts how the atoms share the space.", "Our own script averages the atoms' charges, and gives any maximum of the density on a bond between two like atoms of a non-metal or metalloid to those atoms.", "The values leave out spin–orbit coupling.", "The remaining notes are on the crystal's structure and ground state.", "The gap in r²SCAN is typically 20 to 30% too narrow, by our tests."], "structure": {"cell": {"a": 5.487, "b": 5.65, "c": 9.539, "beta": 124.71}, "sites": [["Ca", "4e", 0.2663, 0.0554, 0.7512], ["Bi", "2a", 0, 0, 0], ["Ga", "2d", 0.5, 0, 0.5], ["O", "4e", 0.1553, 0.0369, 0.2575], ["O", "4e", 0.2585, 0.6955, 0.0529], ["O", "4e", 0.3626, 0.2083, 0.0536]], "relaxed_in": "r²SCAN", "starting_structure": "a calculated one from the Alexandria database"}, "values": {"mean_charges_e": {"Ca": 1.6, "Bi": 2.57, "Ga": 2.02, "O": -1.3}, "mean_basin_volumes_Å3": {"Ca": 11.5, "Bi": 12.2, "Ga": 7.0, "O": 13.2}}, "ground_state": {"method": "r²SCAN", "program": "our DFT code", "energy_above_hull_meV_per_atom": 8, "magnetic_order": "none"}, "run_times": {"this_property": ["Our DFT code, r²SCAN single point with Bader charges (20 atoms, 150 k-points): 14 s on 16 vCPUs (AMD EPYC)."]}}